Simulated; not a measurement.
{"formula": "CaZrS3", "space_group": "Pnma", "property": "point defect", "of": {"defect": "F on S's site", "site": ["S", "4c", 0.4648, 0.25, 0.6253]}, "method": {"name": "r²SCAN supercell at one k-point, searched from several starting structures in PBEsol, corrected for its size, and set against HSE06's band edges", "program": "VASP 6.6.1, with our DFT code for the band edges and the permittivity, and pydefect 0.10.1 for the correction"}, "notes": ["Charges from +1 to −1 were calculated, in a supercell of 60 atoms whose images lie 9.6 Å apart. There, at one mean-value k-point, away from Γ, VASP relaxed twelve defect structures with PBEsol, and then, with r²SCAN, the best at each charge that the defect held. A relaxation stops, often at its first step in the second functional, once it is predicted to gain under 4 meV more in the first or 8 meV in the second, and that gain is counted. One that runs out of steps may have up to 50 meV left. The size correction (after Kumagai and Oba) uses a static permittivity of 45 to 46 by axis. Of two sites it is on the one that is lowest at a charge of +1, by 0.10 eV in PBEsol. Its other charges were started only there, and on another site its levels may differ.", "Only the nearest neighbours are listed, so longer bonds may be left out.", "The remaining notes are on the crystal's structure and ground state.", "The gap in r²SCAN is typically 20 to 30% too narrow, by our tests."], "caution": "Some of these results are doubtful; see the notes after them.", "structure": {"cell": {"a": 7.056, "b": 9.623, "c": 6.556}, "sites": [["Ca", "4c", 0.0921, 0.25, 0.4671], ["Zr", "4a", 0, 0, 0], ["S", "4c", 0.4648, 0.25, 0.6253], ["S", "8d", 0.1904, 0.5635, 0.683]], "relaxed_in": "r²SCAN", "starting_structure": "a calculated one from the Materials Project"}, "values": {"host_band_gap_eV": 2.03, "stable_charges": [1, 0], "transition_levels": [{"charges": "+1/0", "above_valence_band_eV": 2.02, "below_conduction_band_eV": 0.0, "kind": "shallow donor"}], "formation_energy_with_fermi_level_at_valence_band_top_eV": {"+1": -0.79, "0": 1.24}, "formation_energy_with_fermi_level_in_mid_gap_eV": 0.23, "growth_for_these_energies": {"favours_the_defect": "most", "chemical_potentials_from_elements_at_0_K_eV": {"F": -4.58, "S": -1.36}, "in_equilibrium_with": ["the phases into which the crystal would decompose, in its place", "solid ZrS₂ from the Materials Project", "solid Ca₆ZrS₈ from our own calculations", "solid CaF₂ from the Materials Project", "solid CaZr₄S₈ (structure by analogy)"]}}, "ground_state": {"method": "r²SCAN", "program": "our DFT code", "energy_above_hull_meV_per_atom": 29, "magnetic_order": "none"}, "notes_on_the_results": {"notes": ["Aligned by the mean electrostatic potential, HSE06's valence-band top lies 0.33 eV below r²SCAN's, and its conduction-band bottom 0.15 eV above r²SCAN's, whose gap is 1.55 eV with the supercell's settings. Unless it is said below, a deep level stays put while those edges move, so its depth changes by that edge's shift.", "The level (+1/0) is shallow: no deeper state of its electron was found by a search that began in PBEsol, and a hydrogen-like model with a calculated band mass of 0.53 free-electron masses binds it by under 0.01 eV.", "At a charge of +1, it has 1 Zr at 2.18 Å and 2 Ca at 2.56 to 2.58 Å, where S had 2 Zr at 2.55 Å and 2 Ca at 2.82 Å (of which 1 Zr is now 3.29 Å away), and lies 0.5 Å off the site.", "These energies put the crystal 29 meV per atom above its competing phases of other formulas, which is within the functional's error, so it is taken as level with them, which narrows the chemical potentials' range or fixes them.", "At a charge of −1 the extra electrons spread widely from each of the search's usual starting structures that settled in PBEsol, whose conduction band lies too low. So four distorted starting structures were relaxed again at a k-point where that band lies 0.21 eV higher. None gave a settled structure with those electrons localised in the gap. A DX centre isn't ruled out.", "F₂ is taken as no richer than at 1000 K and 1 bar, and all else is at 0 K. With the Fermi level less than 0.79 eV above the valence-band top its energy is below zero, so it would form until it had pushed the Fermi level back."], "on_the_method": {"known_error": "Twenty donors' levels were 0.15 eV from measured ones on average, but the seven deeper than 0.1 eV were 0.4 off and the worst 1.4; formation energies were 0.5 eV off for Schottky and Frenkel pairs, nearly all in halides, and a like calculation of neutral oxygen vacancies was 0.8 eV off."}}, "run_times": {"this_property": ["Our DFT code, r²SCAN single point (20 atoms, 24 k-points): 12 s on 4 vCPUs (AMD EPYC).", "Our DFT code, HSE06 single point with band energies (20 atoms, 24 k-points, bands at 5 k-points): 3.0 min on 16 vCPUs (AMD EPYC).", "Our DFT code, r²SCAN single point with band energies (20 atoms, 54 k-points, bands at 4 k-points): 20 s on 4 vCPUs (AMD EPYC).", "Our DFT code, r²SCAN DFPT Γ-point phonons, permittivity and Born charges with their ground state (20 atoms, 36 k-points, 210-point k-mesh for the density and further k-points of its own for the field's response): 2.6 min on 16 vCPUs (AMD EPYC).", "pydefect, finite-size charge corrections, 11 runs: 2 s each on 4 vCPUs (Intel Xeon), summing to 22 s.", "Its runs, timed or not, include those on the perfect crystal, and any on an element, but not those behind its hull of competing phases."]}}